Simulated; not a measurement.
{"formula": "HfMn2", "space_group": "P6_3/mmc", "property": "magnetic ground state among collinear orders", "method": {"name": "r²SCAN", "program": "dft", "known_error": "On metals of V to Ni other than oxides and halides in our tests, it told rightly whether a magnet has a net moment or is an antiferromagnet in 82 of 96, made strong magnets' net moments 14% too large on average, and gave moments to 13 of 22 that have no magnetic order. Its competing phases and elements may have used any of our builds. Put on one zero, their energies agreed within 0.13 meV per atom in nine of ten, but about one magnetic run in fifty ended in another state."}, "notes": ["The moments are spins alone, and a site's is that within a sphere whose radius is about 0.4 of its atom's shortest bond.", "A label such as Hf1 counts that element's sites, in the structure's order.", "The values with spin–orbit coupling rest on a further run, with no atom moved and the spins started along c. All the others leave it out.", "Plain r²SCAN's moments in the antiferromagnetic metals that we tested were about right where the measured ones are large, but 1 to 2 μB too high where those are about 2 μB or less. Plain r²SCAN also gives moments, small or large, to many metals that have no magnetic order.", "r²SCAN's large moments on Mn made several metals' volumes over 5% too large in our tests."], "caution": "Some of these results are doubtful; see the notes after them.", "structure": {"cell": {"a": 5.149, "c": 16.521}, "sites": [["Hf", "4e", 0, 0, 0.0911], ["Hf", "4f", "1/3", "2/3", 0.1566], ["Mn", "4f", "1/3", "2/3", 0.6269], ["Mn", "6g", 0.5, 0, 0], ["Mn", "6h", 0.8383, 0.6766, 0.25]], "relaxed_in": "r²SCAN", "starting_structure": "a calculated one from the Materials Project"}, "values": {"magnetic_order": "antiferromagnetic", "kind_of_order_is_decided_in_this_method": true, "net_moment_μB_per_formula_unit": 0.0, "site_moments_μB": {"Hf1": [0.24, -0.24, 0.08, -0.08], "Hf2": [0.27, -0.27, 0.19, -0.19], "Mn1": [3.13, -3.13, 3.11, -3.11], "Mn2": [3.06, -3.06, 2.94, -2.94], "Mn3": [3.05, -3.05, 2.97, -2.97]}, "with_spin_orbit": {"sizes_of_spin_moments_μB": {"Hf": {"from": 0.08, "to": 0.26}, "Mn": {"from": 2.94, "to": 3.13}}}, "without_it_on_the_same_k_points": {"sizes_of_spin_moments_μB": {"Hf": {"from": 0.08, "to": 0.27}, "Mn": {"from": 2.94, "to": 3.13}}}, "list_of_orders": [{"order": "the ground state's order (spins opposed in 2/3 of the Mn3–Mn3 pairs at 2.50 Å, all of the Mn1–Mn3 pairs at 2.55 Å and 5/6 of the Mn1–Mn2 pairs at 2.57 Å)", "energy_meV_per_magnetic_atom": -150}, {"order": "spins opposed in 2/3 of the Mn3–Mn3 pairs at 2.50 Å, all of the Mn1–Mn3 pairs at 2.55 Å and 2/3 of the Mn1–Mn2 pairs at 2.57 Å", "energy_meV_per_magnetic_atom": -147}, {"order": "spins opposed in none of the Mn3–Mn3 pairs at 2.50 Å, all of the Mn1–Mn3 pairs at 2.55 Å and all of the Mn1–Mn2 pairs at 2.57 Å", "energy_meV_per_magnetic_atom": -129}, {"order": "parallel spins on Mn1, Mn2 and Mn3 with Hf1 and Hf2 opposed", "energy_meV_per_magnetic_atom": 0}]}, "ground_state": {"method": "r²SCAN", "program": "dft", "energy_above_hull_meV_per_atom": 26}, "notes_on_the_results": {"notes": ["By their coarse meshes of k-points, the list's energies can be several meV off.", "The crystal lies 26 meV per atom above another structure of this formula, a measured one (COD 1523075) in space group P6_3/mmc too but with its atoms arranged differently.", "Spins are opposed in 2/3 of the Mn3–Mn3 pairs at 2.50 Å and in all of the Mn1–Mn3 pairs at 2.55 Å.", "This is the lowest state found from 82 collinear starts. The list's distances and energies, per Mn, are from rougher runs with fewer k-points, on one structure close to the final one. With the two compared states relaxed and with the full k-points, this state lies 143 meV per Mn below the state whose large Mn spins are parallel. The list leaves out further states, from −116 up.", "By our own fit to the orders' energies, the couplings compete. So a non-collinear order, which this search leaves out, is likely to be lower.", "In its magnetic order, a distortion strains the crystal by up to 1.1% and shifts atoms by up to 0.09 Å, which is averaged out in the structure that is given."]}}